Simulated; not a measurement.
{"formula": "Cs2MgI3Br", "space_group": "Immm", "property": "band gap", "method": {"name": "HSE06, without phonons or spin–orbit coupling, but for the values that name the coupling", "program": "dft", "known_error": "In our tests on 150 semiconductors to which it gave 1 to 4 eV, HSE06 missed the measured gap by 0.3 eV on average, and was up to about 1 eV too narrow in ionic ones."}, "notes": ["HSE06's band edges were sought on its k-mesh, at points where the ground state's bands lie at or near their edges, and where its own levels pointed to a narrower gap. So a place that symmetry doesn't fix is usually taken from those bands, and is only rough.", "The change that spin–orbit coupling makes to the gap is from HSE06 made self-consistent with it.", "In our tests on 16 gaps under 4 eV, HSE06 with the coupling was 0.2 eV narrower than measured on average, and it can be 1 eV narrower in an ionic crystal.", "Coordinates of k are in the reciprocal axes of the conventional cell."], "structure": {"cell": {"a": 5.401, "b": 5.791, "c": 18.826}, "sites": [["Cs", "4i", 0, 0, 0.3588], ["Mg", "2a", 0, 0, 0], ["I", "2d", 0.5, 0, 0.5], ["I", "4i", 0, 0, 0.1563], ["Br", "2b", 0, 0.5, 0.5]], "relaxed_in": "r²SCAN+rVV10", "starting_structure": "a calculated one from the Alexandria database"}, "values": {"band_gap_eV": 3.94, "gap_type": "indirect", "valence_top_at": "near k = (0, 0.4, 1)", "conduction_bottom_at": "Γ", "least_direct_gap_eV": 4.08, "least_direct_gap_at": "Γ", "band_gap_with_spin_orbit_eV": 3.74, "gap_type_with_spin_orbit": "direct, or nearly so", "least_direct_gap_with_spin_orbit_eV": 3.74}, "ground_state": {"method": "r²SCAN+rVV10", "program": "dft", "energy_above_hull_meV_per_atom": 21, "band_gap_eV": 3.59, "band_gap_with_spin_orbit_eV": 3.41, "magnetic_order": "none"}, "run_times": {"this_property": ["HSE06 single point with band energies, 2 runs (7 atoms): 7 s (15 k-points, bands at 2 k-points) and 14 s (25 k-points, bands at 7 k-points) on 16 vCPUs.", "HSE06+SOC single point with band energies (7 atoms, 15 k-points, bands at 2 k-points): 70 s on 16 vCPUs (Intel Xeon).", "Together these used 24 vCPU-minutes."]}}